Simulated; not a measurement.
{"formula": "BaCuF4", "space_group": "Cmc2_1", "property": "magnetic ground state among collinear orders", "method": {"name": "r²SCAN", "program": "dft", "known_error": "On insulators without a U in our tests, it told rightly whether a magnet has a net moment or is an antiferromagnet in 124 of 135, missed measured ordered moments by 0.4 μB on average, and gave an order to 9 of 22 that really have none."}, "notes": ["The moments are spins alone, and a site's is that within a sphere whose radius is about 0.4 of its atom's shortest bond.", "A label such as F2 counts that element's sites, in the structure's order."], "caution": "Some of these results are doubtful; see the notes after them.", "values": {"magnetic_order": "antiferromagnetic", "kind_of_order_is_decided_in_this_method": true, "net_moment_μB_per_formula_unit": 0.0, "site_moments_μB": {"Cu": [0.74, -0.74], "F2": [0.06, -0.06], "F3": [0.06, -0.06]}, "list_of_orders": [{"order": "the ground state's order (spins opposed in all of the Cu–Cu pairs at 3.78 Å, all at 4.53 Å and half at 5.62 Å)", "energy_meV_per_magnetic_atom": -29}, {"order": "spins opposed in all of the Cu–Cu pairs at 3.78 Å, none at 4.53 Å and none at 5.62 Å", "energy_meV_per_magnetic_atom": -28}, {"order": "spins opposed in all of the Cu–Cu pairs at 3.78 Å, none at 4.53 Å and all at 5.62 Å", "energy_meV_per_magnetic_atom": -28}, {"order": "spins opposed in half of the Cu–Cu pairs at 3.78 Å, none at 4.53 Å and half at 5.62 Å", "energy_meV_per_magnetic_atom": -14.6}, {"order": "parallel spins", "energy_meV_per_magnetic_atom": 0}]}, "structure": {"cell": {"a": 4.537, "b": 13.866, "c": 5.481}, "sites": [["Ba", "4a", 0, 0.1339, 0], ["Cu", "4a", 0, 0.4059, 0.023], ["F", "4a", 0, 0.0715, 0.5188], ["F", "4a", 0, 0.3008, 0.2398], ["F", "4a", 0, 0.3243, 0.7488], ["F", "4a", 0, 0.4813, 0.3206]], "relaxed_in": "r²SCAN", "starting_structure": "a measured one from the Crystallography Open Database"}, "measured": ["The measured magnetic order is antiferromagnetic, in an A-type pattern with weak ferromagnetic canting (quoted by Gradauskaite, Small Science, 2026).", "A real order can be non-collinear, or repeat over a longer distance than any of the few arrangements that are calculated."], "ground_state": {"method": "r²SCAN", "program": "dft", "energy_above_hull_meV_per_atom": 0}, "notes_on_the_results": {"notes": ["By their coarse meshes of k-points, the list's energies can be several meV off.", "Learned potentials relaxed some other structures of this formula and put them higher, and DFT didn't calculate them, so one may still be lower.", "Spins are opposed in all of the Cu–Cu pairs at 3.78 Å and in all at 4.54 Å. The spins form alternating (112) layers, 2.3 Å apart. The pairs that F bridges at over 140° are Cu–F–Cu at 3.78 Å (158°) and 4.54 Å (164°), all opposed.", "This is the lowest state found from ten collinear starts. The list's distances and energies, per Cu, are from rougher runs with fewer k-points, on the structure relaxed from parallel spins. With the two compared states relaxed and with the full k-points, this state lies 32 meV per Cu below parallel spins. The list leaves out further states, from −14.6 up.", "Without a U, the gap in r²SCAN of a compound with moments on an open d shell can be several times too narrow."]}}